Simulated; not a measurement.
{"material": "amorphous SiO₂/largely crystalline HfO₂ with an oxide layer of 50% Sc and 50% Sr", "family": "dipole layers between amorphous silica and largely crystalline hafnia", "design": {"dopant": "Sr", "codopant": "Sc", "share": 50}, "added_cations_1e14_per_cm2": {"Sc": 3.63, "Sr": 3.63}, "method": "Learned potentials made this structure. NEP89 quenched the two films, and PET-MAD relaxed them, and then, with every mass set to 25 u, melted the middle of the stack at 5000 K, held it at 3200 K for 4.5 ps, cooled it to 1400 K in 9 ps and then to 100 K, and relaxed it. r²SCAN at 500 eV (PAW, Γ point, dipole correction) then relaxed it for up to 12 steps, towards 0.12 eV/Å. Atoms tagged 0 stayed where the potentials put them, and those tagged 2 moved as one body. The undoped stacks' and crystalline oxides' values were calculated beforehand in the DFT code, with the same PAW files. A threshold shift is the vacuum step of a blank, which is the same stack with a layer of HfO₂, less this stack's.", "check_against_measurements": "This method missed its check: for six elements, differences between mean shifts were 0.32 V off, where 0.25 was allowed and predicting no change gives 0.44. That supports a large change's direction, and not its size. The other quantities are unchecked. Measured with Sc alone, in other stacks: −0.05 V for a whole film of its oxide, with fixed charge taken out (Adachi et al., ECS Transactions 11(4), 157, 2007). Measured with Sr alone, in other stacks: the most negative of five caps of unknown dose (Kirsch et al., Applied Physics Letters, 2008), whose shifts were 0.25 to 0.6 V in size (Sivasubramani et al., VLSI Symposium 2007).", "limits": "There is no silicon channel, gate metal or fixed charge, and the layer was put at the interface by hand. The potentials have no explicit long-range electrostatics. PET-MAD's energies favour large dipoles more than r²SCAN's do, so it probably exaggerates differences between layers. The slab's free faces can set its gap. The melt's height is fixed by an assumed volume for each oxide, which the added thickness mostly repeats.", "note": "This is one small glass. Its step scatters from glass to glass by 0.6 to 1.2 V, depending on the layer, so only the mean of many is a prediction. A state's shares are as the DFT code divides it among the atoms, and another division would give other shares.", "zero_of_the_shifts": "The blank only adds HfO₂ to HfO₂, which should shift nothing, yet its vacuum step lies 0.26 ± 0.05 V from that of the stack with no layer, for an unknown cause. So the zero of these shifts is unsure by about that much, and those from the blank were mostly more negative than the measured ones.", "threshold_shift_of_all_cells_V": {"mean": -0.715, "standard_error": 0.079, "cells": 128, "mean_from_the_stack_with_no_layer": -0.45}, "r2SCAN": {"vacuum_step_hafnia_less_silica_eV": 0.388, "slab_gap_eV": 3.492, "highest_filled_state_shares": {"Si": 0.0, "O": 0.96, "Hf": 0.04, "Sc": 0.0, "Sr": 0.0}, "lowest_empty_state_shares": {"Si": 0.07, "O": 0.63, "Hf": 0.12, "Sc": 0.06, "Sr": 0.12}, "threshold_shift_V": -1.931, "largest_force_left_eV_per_angstrom": 0.065, "dopants": {"Sc": {"effective_coordination_number": 4.58, "oxygen_bond_angstrom": 2.029, "share_of_its_oxygens_on_Si": 0.53, "share_of_its_oxygens_on_Hf": 0.47}, "Sr": {"effective_coordination_number": 4.91, "oxygen_bond_angstrom": 2.515, "share_of_its_oxygens_on_Si": 0.29, "share_of_its_oxygens_on_Hf": 0.76}}, "Si_O_Si_bridges": 43, "oxygens_on_one_Si": 10, "O_O_bonds": 0}, "structure_from_the_learned_potentials": {"cell_angstrom": [10.5, 10.5, 29.0], "elements": "Si O Si Si Si O O O O Si O O Si O O O O O Si O O Si O O Si Si O Si O Si O O O O Si O O Si O Si O O O Si Si O Si Si Si O Si O O O Si O O O O O O O O Si O O O O O Si O O Hf O Hf O O O O O O Hf O O O Hf Hf O Hf O O Hf Hf Hf O O Hf O Hf O O Hf Hf Hf O Hf O O O Hf O O Hf Hf Hf O O O O O O Hf O O Hf O O O O O O O O O O Hf O O Hf Hf O O O O Sc O Sr Sc O O O O O Sc O O Sr O Sr O Sc Sr", "tags": "000010011100010000011100110110011101101110000110110000111001101111001000221212122212212122222111211121122122221122122121122111222221111112111111111111111111111111", "positions_angstrom": [[8.664, 9.329, 6.317], [10.185, 8.838, 6.256], [7.684, 6.596, 6.17], [7.259, 2.282, 8.596], [8.825, 7.524, 11.223], [2.057, 10.131, 6.238], [5.978, 1.662, 7.802], [2.863, 5.153, 10.863], [5.916, 9.509, 12.586], [2.767, 2.37, 9.206], [9.453, 3.037, 5.323], [3.985, 9.291, 7.713], [4.941, 5.082, 6.343], [10.332, 0.162, 9.464], [10.035, 4.465, 7.572], [1.264, 8.725, 8.302], [8.048, 9.364, 7.837], [1.68, 3.224, 8.369], [7.469, 8.053, 8.636], [4.446, 6.467, 12.493], [3.796, 7.299, 9.854], [1.764, 8.454, 12.225], [6.226, 5.941, 5.827], [8.746, 0.332, 5.706], [5.271, 4.305, 9.208], [4.139, 6.146, 10.965], [8.416, 2.32, 7.48], [9.336, 0.954, 10.486], [4.194, 3.128, 9.373], [5.539, 1.998, 6.256], [4.389, 0.881, 5.986], [1.358, 6.892, 12.02], [10.091, 8.14, 10.384], [7.92, 1.522, 9.86], [3.386, 0.126, 7.027], [2.111, 2.2, 10.689], [0.472, 5.175, 9.934], [2.026, 5.938, 6.19], [8.962, 0.059, 11.71], [4.555, 9.817, 11.838], [6.798, 3.708, 9.191], [6.88, 1.986, 5.333], [7.811, 8.13, 5.568], [4.512, 8.522, 9.014], [0.859, 4.606, 8.486], [10.044, 2.343, 11.055], [0.999, 2.613, 11.808], [1.22, 8.806, 6.68], [1.328, 5.437, 11.288], [5.418, 5.242, 10.51], [9.922, 4.499, 5.943], [8.8, 5.603, 5.548], [1.813, 5.718, 7.791], [5.887, 7.891, 8.496], [7.968, 7.768, 14.221], [1.422, 6.808, 17.522], [6.575, 6.993, 14.577], [4.932, 5.23, 7.947], [3.539, 5.602, 5.725], [1.728, 9.326, 10.832], [1.189, 1.826, 13.195], [0.9, 5.006, 5.427], [4.666, 9.621, 10.226], [0.573, 9.215, 9.689], [7.643, 8.02, 10.226], [8.973, 5.997, 11.508], [4.967, 3.49, 6.032], [1.839, 7.519, 5.937], [8.417, 8.187, 12.717], [8.409, 1.913, 5.909], [7.998, 6.759, 7.784], [3.024, 1.074, 8.271], [6.267, 5.259, 22.151], [7.379, 3.509, 21.861], [2.097, 5.52, 16.169], [10.1, 0.007, 21.663], [9.637, 0.558, 16.47], [7.71, 1.76, 23.675], [3.042, 2.408, 19.467], [4.901, 1.757, 23.627], [10.099, 3.502, 21.659], [3.603, 0.006, 23.25], [1.032, 9.268, 13.398], [2.131, 0.006, 21.858], [7.381, 0.011, 21.861], [4.174, 7.108, 14.352], [1.016, 1.756, 22.14], [1.905, 3.845, 17.394], [1.017, 8.756, 22.143], [2.459, 8.757, 23.672], [2.458, 1.759, 23.666], [8.855, 3.506, 23.248], [1.017, 5.255, 22.141], [9.779, 0.906, 18.474], [8.532, 10.148, 19.253], [4.623, 8.653, 15.642], [6.268, 8.761, 22.149], [1.213, 0.157, 17.933], [9.114, 5.099, 15.35], [6.469, 6.805, 17.772], [4.851, 0.009, 21.667], [2.218, 6.973, 19.378], [4.644, 3.583, 19.581], [8.854, 0.009, 23.25], [7.712, 5.258, 23.677], [4.374, 0.029, 16.505], [10.153, 1.757, 23.619], [4.902, 5.258, 23.625], [2.129, 7.006, 21.859], [6.265, 1.76, 22.15], [6.168, 8.735, 20.014], [0.531, 4.613, 15.261], [3.604, 7.006, 23.251], [3.601, 3.506, 23.25], [2.403, 0.203, 19.5], [10.098, 7.005, 21.659], [4.901, 8.756, 23.622], [4.043, 5.404, 15.441], [2.458, 5.256, 23.671], [4.145, 0.187, 18.473], [6.211, 1.956, 19.999], [8.857, 7.007, 23.251], [7.711, 8.763, 23.676], [7.708, 1.67, 17.895], [7.568, 3.554, 18.588], [3.771, 5.405, 19.495], [4.85, 7.007, 21.666], [10.153, 5.255, 23.616], [4.85, 3.507, 21.667], [2.13, 3.508, 21.854], [10.153, 8.752, 23.619], [5.696, 3.554, 17.88], [3.852, 7.8, 18.671], [1.108, 5.289, 19.992], [6.388, 9.891, 17.294], [1.214, 3.469, 19.235], [8.004, 4.364, 14.034], [7.379, 7.01, 21.866], [6.613, 0.054, 19.232], [5.434, 6.893, 19.422], [2.268, 7.148, 14.871], [8.095, 4.465, 16.908], [2.656, 0.378, 15.434], [9.801, 3.005, 18.578], [7.616, 10.351, 13.094], [7.758, 9.231, 14.961], [0.731, 8.894, 15.953], [2.44, 0.309, 13.469], [0.82, 1.53, 20.005], [3.379, 8.768, 12.634], [1.633, 8.821, 19.992], [6.39, 4.997, 19.963], [3.929, 0.721, 12.283], [7.602, 0.7, 16.013], [7.71, 1.417, 14.206], [0.913, 4.191, 12.242], [5.934, 3.767, 15.478], [5.505, 1.394, 15.815], [0.89, 2.162, 15.777], [9.18, 7.083, 15.069], [6.414, 8.104, 16.421], [8.075, 3.959, 11.694]]}, "structure_after_r2SCAN": {"cell_angstrom": [10.5, 10.5, 29.0], "elements": "Si O Si Si Si O O O O Si O O Si O O O O O Si O O Si O O Si Si O Si O Si O O O O Si O O Si O Si O O O Si Si O Si Si Si O Si O O O Si O O O O O O O O Si O O O O O Si O O Hf O Hf O O O O O O Hf O O O Hf Hf O Hf O O Hf Hf Hf O O Hf O Hf O O Hf Hf Hf O Hf O O O Hf O O Hf Hf Hf O O O O O O Hf O O Hf O O O O O O O O O O Hf O O Hf Hf O O O O Sc O Sr Sc O O O O O Sc O O Sr O Sr O Sc Sr", "tags": "000010011100010000011100110110011101101110000110110000111001101111001000221212122212212122222111211121122122221122122121122111222221111112111111111111111111111111", "positions_angstrom": [[8.664, 9.329, 6.317], [10.185, 8.838, 6.256], [7.684, 6.596, 6.17], [7.259, 2.282, 8.596], [8.847, 7.501, 11.172], [2.057, 10.131, 6.238], [5.978, 1.662, 7.802], [2.878, 5.169, 10.88], [5.99, 9.517, 12.52], [2.774, 2.373, 9.201], [9.453, 3.037, 5.323], [3.985, 9.291, 7.713], [4.941, 5.082, 6.343], [10.349, 0.182, 9.385], [10.035, 4.465, 7.572], [1.264, 8.725, 8.302], [8.048, 9.364, 7.837], [1.68, 3.224, 8.369], [7.469, 8.053, 8.636], [4.502, 6.547, 12.439], [3.775, 7.306, 9.823], [1.794, 8.481, 12.223], [6.226, 5.941, 5.827], [8.746, 0.332, 5.706], [5.274, 4.307, 9.207], [4.148, 6.17, 10.945], [8.416, 2.32, 7.48], [9.371, 0.959, 10.437], [4.204, 3.122, 9.366], [5.539, 1.998, 6.256], [4.389, 0.881, 5.986], [1.36, 6.926, 11.992], [10.08, 8.11, 10.281], [7.925, 1.518, 9.855], [3.386, 0.126, 7.027], [2.134, 2.196, 10.682], [0.492, 5.181, 9.927], [2.026, 5.938, 6.19], [9.067, 0.005, 11.63], [4.622, 9.852, 11.804], [6.799, 3.71, 9.174], [6.88, 1.986, 5.333], [7.811, 8.13, 5.568], [4.512, 8.522, 9.014], [0.859, 4.606, 8.486], [10.067, 2.35, 11.008], [1.008, 2.625, 11.783], [1.22, 8.806, 6.68], [1.337, 5.458, 11.284], [5.416, 5.252, 10.494], [9.922, 4.499, 5.943], [8.8, 5.603, 5.548], [1.813, 5.718, 7.791], [5.887, 7.891, 8.496], [8.081, 7.785, 14.181], [1.627, 6.823, 17.439], [6.682, 7.022, 14.518], [4.932, 5.23, 7.947], [3.539, 5.602, 5.725], [1.689, 9.354, 10.832], [1.221, 1.833, 13.155], [0.9, 5.006, 5.427], [4.684, 9.64, 10.193], [0.561, 9.226, 9.673], [7.637, 8.023, 10.222], [8.974, 5.966, 11.42], [4.967, 3.49, 6.032], [1.839, 7.519, 5.937], [8.528, 8.168, 12.668], [8.409, 1.913, 5.909], [7.998, 6.759, 7.784], [3.024, 1.074, 8.271], [6.534, 5.251, 22.026], [7.646, 3.501, 21.736], [2.244, 5.524, 16.093], [10.367, -0.002, 21.538], [9.811, 0.549, 16.374], [7.976, 1.752, 23.55], [3.248, 2.403, 19.327], [5.167, 1.748, 23.502], [10.366, 3.494, 21.534], [3.87, -0.002, 23.125], [1.095, 9.297, 13.408], [2.397, -0.003, 21.733], [7.647, 0.003, 21.737], [4.279, 7.154, 14.313], [1.282, 1.748, 22.015], [2.095, 3.858, 17.295], [1.284, 8.748, 22.018], [2.725, 8.749, 23.548], [2.725, 1.751, 23.541], [9.122, 3.498, 23.123], [1.284, 5.247, 22.016], [9.981, 0.884, 18.392], [8.736, 10.105, 19.116], [4.738, 8.717, 15.55], [6.535, 8.752, 22.024], [1.4, 0.123, 17.828], [9.257, 5.156, 15.328], [6.682, 6.778, 17.638], [5.118, 0.001, 21.542], [2.472, 6.958, 19.282], [4.853, 3.563, 19.485], [9.121, 0.0, 23.125], [7.978, 5.249, 23.552], [4.543, 0.097, 16.396], [10.419, 1.749, 23.495], [5.168, 5.25, 23.501], [2.396, 6.998, 21.734], [6.531, 1.751, 22.026], [6.405, 8.717, 19.881], [0.658, 4.65, 15.189], [3.87, 6.997, 23.126], [3.868, 3.498, 23.125], [2.607, 0.2, 19.394], [10.364, 6.997, 21.534], [5.168, 8.748, 23.498], [4.19, 5.457, 15.386], [2.725, 5.248, 23.547], [4.339, 0.188, 18.363], [6.456, 1.961, 19.886], [9.124, 6.998, 23.126], [7.978, 8.754, 23.552], [7.922, 1.652, 17.814], [7.774, 3.532, 18.553], [4.02, 5.39, 19.41], [5.117, 6.999, 21.542], [10.42, 5.246, 23.491], [5.117, 3.498, 21.543], [2.397, 3.5, 21.73], [10.42, 8.744, 23.494], [5.913, 3.533, 17.8], [4.106, 7.753, 18.518], [1.348, 5.283, 19.87], [6.561, 9.936, 17.176], [1.418, 3.462, 19.141], [8.138, 4.419, 14.022], [7.646, 7.002, 21.742], [6.822, 0.045, 19.127], [5.677, 6.871, 19.312], [2.377, 7.159, 14.773], [8.298, 4.447, 16.866], [2.812, 0.467, 15.337], [10.013, 2.99, 18.484], [7.719, 10.345, 13.027], [7.854, 9.266, 14.872], [0.872, 8.893, 15.943], [2.52, 0.336, 13.409], [1.039, 1.514, 19.889], [3.416, 8.838, 12.568], [1.895, 8.807, 19.868], [6.652, 4.978, 19.843], [4.037, 0.776, 12.238], [7.778, 0.735, 15.927], [7.896, 1.433, 14.075], [0.922, 4.2, 12.22], [6.093, 3.842, 15.459], [5.693, 1.438, 15.696], [1.0, 2.196, 15.71], [9.293, 7.145, 15.058], [6.522, 8.134, 16.361], [8.086, 3.924, 11.749]]}, "run_times": ["melt and quench of 2 cells with the learned potential PET-MAD, 64 runs (162 atoms): 1,805 to 4,701 s each on 4 vCPUs (AMD EPYC, Intel Xeon).", "r²SCAN relaxation, 128 runs (162 atoms): 118 to 1,779 s each on 16 vCPUs (AMD EPYC, Intel Xeon).", "HSE06 single point, 4 runs (162 atoms): 430 to 992 s each on 16 vCPUs (AMD EPYC, Intel Xeon)."]}